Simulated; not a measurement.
{"material": "amorphous SiO₂/largely crystalline HfO₂ with an oxide layer of 50% Sm and 50% Te", "family": "dipole layers between amorphous silica and largely crystalline hafnia", "design": {"dopant": "Sm", "codopant": "Te", "share": 50}, "added_cations_1e14_per_cm2": {"Sm": 3.63, "Te": 3.63}, "method": "Learned potentials made this structure. NEP89 quenched the two films, and PET-MAD relaxed them, and then, with every mass set to 25 u, melted the middle of the stack at 5000 K, held it at 3200 K for 4.5 ps, cooled it to 1400 K in 9 ps and then to 100 K, and relaxed it. r²SCAN in our DFT code at 500 eV (PAW, Γ point, dipole correction) then relaxed it for up to 12 steps, towards 0.12 eV/Å. Atoms tagged 0 stayed where the potentials put them, and those tagged 2 moved as one body. The undoped stacks' and crystalline oxides' values were calculated beforehand in our DFT code, with the same PAW files. A threshold shift is the vacuum step of a blank, which is the same stack with a layer of HfO₂, less this stack's. The learned potential is poor for open 4f shells, so it melted Y in place of Sm, and only the DFT relaxation tells the two apart. There Sm is trivalent, with its 4f electrons held in the core, so their levels are left out of the gap.", "check_against_measurements": "This method missed its check: for six elements, differences between mean shifts were 0.32 V off, where 0.25 was allowed and predicting no change gives 0.44. That supports a large change's direction, and not its size. The other quantities are unchecked. No measured shift was compared for Sm. No measured shift was compared for Te.", "limits": "There is no silicon channel, gate metal or fixed charge, and the layer was put at the interface by hand. The potentials have no explicit long-range electrostatics. PET-MAD's energies favour large dipoles more than r²SCAN's do, so it probably exaggerates differences between layers. The slab's free faces can set its gap. The melt's height is fixed by an assumed volume for each oxide, which the added thickness mostly repeats.", "note": "This is one small glass. Its step scatters from glass to glass by 0.6 to 1.2 V, depending on the layer, so only the mean of many is a prediction. A state's shares are as our DFT code divides it among the atoms, and another division would give other shares.", "caution": "Some of these results are doubtful; see the notes after them.", "zero_of_the_shifts": "The blank only adds HfO₂ to HfO₂, which should shift nothing, yet its vacuum step lies 0.26 ± 0.05 V from that of the stack with no layer, for an unknown cause. So the zero of these shifts is unsure by about that much, and those from the blank were mostly more negative than the measured ones.", "threshold_shift_of_all_cells_V": {"mean": -0.492, "standard_error": 0.078, "cells": 128, "mean_from_the_stack_with_no_layer": -0.228}, "r2SCAN": {"vacuum_step_hafnia_less_silica_eV": -1.827, "slab_gap_eV": 3.556, "highest_filled_state_shares": {"Si": 0.03, "O": 0.95, "Hf": 0.0, "Te": 0.0, "Sm": 0.01}, "lowest_empty_state_shares": {"Si": 0.01, "O": 0.45, "Hf": 0.04, "Te": 0.45, "Sm": 0.04}, "threshold_shift_V": 0.319, "largest_force_left_eV_per_angstrom": 1.176, "dopants": {"Sm": {"effective_coordination_number": 5.55, "oxygen_bond_angstrom": 2.348, "share_of_its_oxygens_on_Si": 0.19, "share_of_its_oxygens_on_Hf": 0.67}, "Te": {"effective_coordination_number": 2.99, "oxygen_bond_angstrom": 1.92, "share_of_its_oxygens_on_Si": 0.23, "share_of_its_oxygens_on_Hf": 0.46}}, "Si_O_Si_bridges": 44, "oxygens_on_one_Si": 8, "O_O_bonds": 0}, "structure_from_the_learned_potentials": {"cell_angstrom": [10.5, 10.5, 30.0], "elements": "Si O O O O O O Si O Si O O Si O Si Si O O O O O O O Si O Si Si Si O Si O O Si O Si O O O Si Si O O O O O O Si Si O O O O O O Si Si O O O O O Si Si O O O O Si O Si O Si O Hf Hf O Hf Hf Hf O O Hf Hf O O Hf Hf O Hf O O O O O O O Hf O Hf Hf O O O Hf O O O O O O Hf O O Hf O O O Hf O O O Hf O O O Hf O Hf O O O O O O O Hf Hf O Hf Hf O O O O Te O O Sm O Te O O O O O Sm Te O O O Te Sm O O O Sm", "tags": "0001010101010001011001101010100111000001011010011110001100101100101111101222212122212212112121222111122122112211111112222221122111212121122121111111111111111111111111", "positions_angstrom": [[4.192, 7.309, 6.381], [10.113, 2.678, 7.057], [5.676, 0.878, 5.259], [6.276, 1.56, 13.059], [7.445, 2.252, 6.764], [4.463, 7.123, 12.882], [2.158, 2.069, 6.535], [4.78, 8.516, 12.103], [2.629, 6.923, 6.153], [1.575, 2.06, 12.751], [1.363, 6.406, 8.481], [2.474, 5.279, 10.694], [7.486, 5.762, 8.715], [6.693, 7.176, 8.602], [5.198, 10.013, 6.078], [8.442, 0.297, 9.882], [8.448, 8.192, 6.514], [7.68, 5.226, 10.198], [9.007, 6.876, 11.814], [10.499, 6.681, 6.114], [5.989, 3.708, 5.391], [4.763, 4.479, 12.013], [0.936, 7.377, 10.875], [3.377, 1.341, 7.331], [0.032, 8.896, 12.8], [1.363, 6.176, 6.853], [9.871, 10.338, 12.424], [5.959, 2.256, 6.141], [0.448, 2.811, 17.398], [1.162, 3.162, 7.217], [6.44, 9.789, 7.099], [8.41, 4.332, 12.452], [1.155, 5.974, 10.052], [9.737, 0.035, 10.827], [8.837, 1.728, 7.361], [5.156, 6.067, 6.021], [8.263, 9.516, 8.917], [6.666, 4.734, 7.761], [5.213, 7.354, 9.219], [1.136, 5.018, 14.108], [4.788, 8.552, 5.474], [3.936, 3.276, 9.905], [4.83, 5.854, 9.741], [4.737, 2.256, 7.241], [7.154, 0.458, 10.838], [1.644, 3.34, 8.772], [6.424, 5.077, 6.167], [6.916, 0.261, 12.443], [8.396, 10.4, 13.102], [2.668, 5.495, 14.406], [1.234, 3.531, 13.369], [8.926, 6.031, 8.031], [8.643, 1.626, 8.969], [3.774, 10.405, 6.747], [4.044, 6.382, 14.336], [8.896, 5.303, 11.285], [4.245, 7.67, 7.978], [7.83, 5.786, 5.666], [4.971, 8.34, 10.5], [1.404, 4.589, 6.53], [0.57, 6.262, 13.239], [0.007, 7.377, 12.206], [8.938, 6.659, 6.521], [8.978, 0.225, 6.749], [0.326, 1.026, 12.978], [2.813, 1.052, 8.828], [10.333, 5.068, 10.481], [2.582, 2.417, 9.734], [1.92, 2.095, 11.178], [4.033, 4.752, 10.633], [3.559, 9.539, 12.522], [8.029, 9.513, 7.307], [6.354, 6.964, 16.395], [9.596, 1.584, 24.315], [4.348, 9.417, 23.214], [0.85, 7.978, 24.738], [6.097, 1.582, 24.315], [9.508, 6.766, 16.826], [9.596, 6.833, 24.314], [7.792, 9.578, 21.069], [2.598, 8.301, 22.921], [7.846, 9.42, 23.217], [2.598, 6.83, 24.311], [4.483, 10.034, 20.991], [0.844, 5.538, 24.68], [0.847, 4.167, 23.212], [9.481, 5.616, 20.588], [7.842, 5.54, 24.687], [1.066, 3.31, 19.344], [2.839, 2.085, 19.153], [7.848, 2.732, 24.741], [6.504, 9.996, 18.618], [6.098, 3.053, 22.926], [2.597, 4.68, 19.017], [7.849, 7.982, 24.741], [4.347, 7.979, 24.74], [7.846, 4.17, 23.215], [0.872, 4.538, 21.066], [7.895, 8.314, 19.317], [4.324, 3.467, 18.979], [2.902, 8.98, 18.58], [2.598, 3.05, 22.92], [4.345, 2.729, 24.739], [6.222, 0.354, 20.479], [7.842, 0.291, 24.69], [9.585, 0.331, 22.73], [8.005, 1.65, 20.621], [6.769, 9.501, 15.717], [0.85, 2.729, 24.739], [2.593, 0.326, 22.729], [2.764, 5.83, 20.703], [9.417, 6.841, 18.962], [7.851, 6.928, 20.875], [6.184, 4.885, 16.471], [0.344, 10.382, 16.96], [0.975, 7.199, 17.146], [7.27, 3.664, 15.238], [0.848, 9.417, 23.213], [9.596, 8.305, 22.926], [6.093, 0.33, 22.729], [0.844, 0.288, 24.682], [4.347, 4.168, 23.212], [2.594, 5.576, 22.728], [0.599, 1.693, 20.366], [7.808, 4.434, 21.06], [6.098, 6.83, 24.314], [6.091, 5.579, 22.728], [6.031, 6.028, 20.542], [9.592, 4.04, 19.275], [0.762, 9.633, 21.082], [4.348, 0.288, 24.685], [9.176, 10.065, 18.99], [6.098, 8.304, 22.926], [4.393, 4.383, 20.951], [9.585, 5.58, 22.728], [9.037, 3.516, 16.126], [7.644, 3.173, 19.395], [9.597, 3.055, 22.926], [2.598, 1.581, 24.312], [9.636, 0.389, 20.682], [4.347, 5.537, 24.684], [8.298, 5.151, 17.055], [4.667, 3.802, 17.067], [6.128, 7.426, 18.978], [2.882, 9.971, 14.293], [3.98, 7.628, 15.38], [5.278, 5.322, 14.652], [6.406, 3.708, 13.103], [8.534, 8.391, 17.301], [1.087, 8.347, 18.675], [4.299, 6.985, 20.79], [6.22, 4.674, 18.908], [6.096, 9.329, 12.64], [1.28, 7.008, 20.046], [8.822, 7.33, 14.965], [4.966, 8.67, 17.26], [0.916, 1.429, 16.156], [9.664, 1.656, 15.42], [0.064, 4.805, 15.361], [4.068, 10.35, 15.646], [7.021, 7.866, 14.791], [2.546, 0.262, 20.416], [8.115, 2.35, 17.588], [2.762, 1.354, 13.657], [5.741, 2.118, 19.576], [8.339, 0.083, 17.041]]}, "structure_after_r2SCAN": {"cell_angstrom": [10.5, 10.5, 30.0], "elements": "Si O O O O O O Si O Si O O Si O Si Si O O O O O O O Si O Si Si Si O Si O O Si O Si O O O Si Si O O O O O O Si Si O O O O O O Si Si O O O O O Si Si O O O O Si O Si O Si O Hf Hf O Hf Hf Hf O O Hf Hf O O Hf Hf O Hf O O O O O O O Hf O Hf Hf O O O Hf O O O O O O Hf O O Hf O O O Hf O O O Hf O O O Hf O Hf O O O O O O O Hf Hf O Hf Hf O O O O Te O O Sm O Te O O O O O Sm Te O O O Te Sm O O O Sm", "tags": "0001010101010001011001101010100111000001011010011110001100101100101111101222212122212212112121222111122122112211111112222221122111212121122121111111111111111111111111", "positions_angstrom": [[4.192, 7.309, 6.381], [10.113, 2.678, 7.057], [5.676, 0.878, 5.259], [6.502, 1.63, 13.208], [7.445, 2.252, 6.764], [4.852, 7.117, 12.647], [2.158, 2.069, 6.535], [4.899, 8.618, 12.005], [2.629, 6.923, 6.153], [1.575, 2.112, 12.752], [1.363, 6.406, 8.481], [2.54, 5.316, 10.731], [7.486, 5.762, 8.715], [6.693, 7.176, 8.602], [5.198, 10.013, 6.078], [8.466, 0.299, 9.86], [8.448, 8.192, 6.514], [7.756, 5.326, 10.235], [9.205, 6.984, 11.843], [10.499, 6.681, 6.114], [5.989, 3.708, 5.391], [4.812, 4.412, 12.021], [1.078, 7.496, 10.78], [3.377, 1.341, 7.331], [0.251, 9.063, 12.725], [1.363, 6.176, 6.853], [9.968, 10.433, 12.309], [5.959, 2.256, 6.141], [1.087, 3.218, 17.3], [1.162, 3.162, 7.217], [6.44, 9.789, 7.099], [8.707, 4.4, 12.417], [1.262, 6.042, 10.049], [9.795, -0.06, 10.708], [8.837, 1.728, 7.361], [5.156, 6.067, 6.021], [8.263, 9.516, 8.917], [6.666, 4.734, 7.761], [5.213, 7.354, 9.219], [1.544, 5.212, 13.964], [4.788, 8.552, 5.474], [3.964, 3.326, 9.837], [4.877, 5.883, 9.805], [4.737, 2.256, 7.241], [7.24, 0.603, 10.863], [1.644, 3.34, 8.772], [6.424, 5.077, 6.167], [7.029, 0.356, 12.451], [8.505, 10.338, 13.04], [3.106, 5.593, 14.216], [1.496, 3.682, 13.332], [8.926, 6.031, 8.031], [8.643, 1.626, 8.969], [3.774, 10.405, 6.747], [4.468, 6.468, 14.104], [9.045, 5.43, 11.254], [4.245, 7.67, 7.978], [7.83, 5.786, 5.666], [5.03, 8.47, 10.4], [1.404, 4.589, 6.53], [0.942, 6.455, 13.129], [0.219, 7.532, 12.147], [8.938, 6.659, 6.521], [8.978, 0.225, 6.749], [0.118, 1.357, 12.706], [2.813, 1.052, 8.828], [10.437, 5.165, 10.442], [2.622, 2.431, 9.725], [2.096, 2.112, 11.22], [4.08, 4.748, 10.653], [3.595, 9.435, 12.586], [8.029, 9.513, 7.307], [6.866, 7.345, 16.157], [10.344, 2.057, 24.146], [5.097, 9.89, 23.045], [1.598, 8.452, 24.57], [6.845, 2.055, 24.147], [10.215, 7.066, 16.641], [10.344, 7.306, 24.145], [8.566, 10.015, 20.897], [3.346, 8.774, 22.753], [8.594, 9.893, 23.048], [3.346, 7.303, 24.142], [5.265, 10.423, 20.852], [1.592, 6.011, 24.512], [1.596, 4.64, 23.044], [10.212, 6.035, 20.428], [8.59, 6.013, 24.519], [1.766, 3.746, 19.138], [3.53, 2.524, 18.913], [8.596, 3.206, 24.572], [7.237, 10.393, 18.491], [6.846, 3.526, 22.757], [3.333, 5.111, 18.852], [8.597, 8.455, 24.573], [5.095, 8.452, 24.571], [8.594, 4.643, 23.047], [1.602, 5.013, 20.886], [8.676, 8.732, 19.138], [5.017, 3.87, 18.84], [3.617, 9.403, 18.406], [3.346, 3.523, 22.752], [5.093, 3.202, 24.571], [6.985, 0.776, 20.343], [8.591, 0.764, 24.521], [10.334, 0.804, 22.562], [8.727, 2.089, 20.498], [7.393, 9.854, 15.581], [1.598, 3.202, 24.57], [3.341, 0.799, 22.56], [3.5, 6.275, 20.523], [10.209, 7.235, 18.775], [8.618, 7.371, 20.701], [6.823, 5.261, 16.365], [1.303, 10.865, 16.701], [1.692, 7.646, 16.901], [7.866, 3.991, 15.183], [1.596, 9.89, 23.044], [10.344, 8.778, 22.757], [6.841, 0.803, 22.561], [1.592, 0.761, 24.514], [5.095, 4.641, 23.044], [3.342, 6.049, 22.56], [1.308, 2.15, 20.187], [8.497, 4.889, 20.893], [6.846, 7.304, 24.146], [6.84, 6.052, 22.559], [6.788, 6.45, 20.372], [10.27, 4.462, 19.141], [1.454, 10.06, 20.911], [5.096, 0.761, 24.516], [9.937, 10.495, 18.79], [6.846, 8.777, 22.758], [5.125, 4.824, 20.797], [10.333, 6.053, 22.56], [9.667, 3.835, 16.041], [8.346, 3.579, 19.263], [10.345, 3.528, 22.757], [3.346, 2.054, 24.144], [10.371, 0.833, 20.503], [5.095, 6.01, 24.515], [8.932, 5.52, 16.942], [5.349, 4.119, 16.929], [6.938, 7.804, 18.799], [3.047, 9.528, 14.453], [4.302, 7.837, 15.018], [5.745, 5.566, 14.573], [6.66, 3.828, 13.091], [9.266, 8.73, 17.108], [1.805, 8.772, 18.433], [5.056, 7.409, 20.57], [6.908, 5.075, 18.722], [6.148, 9.481, 12.586], [2.088, 7.487, 19.807], [9.37, 7.583, 14.834], [5.726, 9.155, 17.247], [1.842, 1.967, 15.966], [10.509, 2.118, 15.301], [0.609, 5.216, 15.335], [4.291, 10.353, 15.501], [7.626, 8.25, 14.611], [3.29, 0.666, 20.198], [8.769, 2.696, 17.483], [2.392, 1.168, 13.841], [6.43, 2.524, 19.482], [9.228, 0.469, 16.734]]}, "notes_on_the_results": {"known_limit": "Where our DFT code holds a lanthanide's 4f shell in the core, it uses pslibrary's PAW files with an added f projector. That projector was set by agreement with VASP, so a repeat in VASP isn't wholly independent. "}, "run_times": ["melt and quench of 2 cells with the learned potential PET-MAD, 64 runs (166 atoms): 2,149 to 7,914 s each on 4 vCPUs (AMD EPYC, Intel Xeon).", "r²SCAN relaxation in our DFT code, 128 runs (166 atoms): 129 to 959 s each on 16 vCPUs (AMD EPYC, Intel Xeon).", "HSE06 single point in our DFT code, 4 runs (166 atoms): 522 to 1,186 s each on 16 vCPUs (AMD EPYC, Intel Xeon)."]}